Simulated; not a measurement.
{"step": "AlCpCl* → AlCl* + (Cp)*", "abbreviations": {"Cp": "cyclopentadienyl, C5H5"}, "face": "η₂-CuAl(001)", "about": "Part of a network of reactions for the thermal atomic layer deposition of CuAl on itself. The slab was cut from the crystal at rev-vdW-DF2's lattice (a = 12.064, b = 4.085, c = 6.914 Å), and is 11.3 Å thick, with its lowest 70% of atoms held and Al and Cu outermost. That cell is monoclinic, with β = 124.9°. In rev-vdW-DF2 it had the lowest surface energy of 43 endings of 6 low-index faces that aren't polar, each in its smallest cell, at chemical potentials midway between those of the film's equilibria with its two neighbouring solids. In rev-vdW-DF2's tests of this slab with Cl, CO and an adatom, a finer k-mesh than the energies' moved an energy of adsorption by up to 0.02 eV (1.6%), a wider cell (where the site was the same) by 0.01 eV (1.1%), and more held layers by 0.05 eV (3.6%), where the percentages are of those energies' mean size. The film is taken to be this form of the crystal, though it may grow in another, or be amorphous.", "method": "Plane-wave PAW DFT in our DFT code. rev-vdW-DF2 made the structures and vibrations, from starts that learned potentials proposed, and r²SCAN+rVV10, optB88-vdW and RPBE are single points on those structures. optB88-vdW is close kin to rev-vdW-DF2, so their agreement shows little, and RPBE has no dispersion, so it binds large fragments too weakly. A star marks what is adsorbed. Each fragment is alone in its cell on a clean face, where a film that grows is crowded and rough. Energies are electronic, with no zero-point energy unless they say so. The slab is Al60Cu55, with its lowest 80 atoms held, in a cell of 1.23 nm² by 30 Å, with a dipole correction. Its k-mesh is 2×2 shifted for structures and 3×3 shifted for energies, which are extrapolated from a Gaussian smearing of 0.2 eV. Each energy had a search for lower electronic states. rev-vdW-DF2's also tested for a magnet, and the other methods have spin only where it found one. Wavenumbers are with the slab held still, so by the reduced mass the stretch of a bond to one of its atoms is too low, by up to about half where that atom is much the lighter. Reactants and products are each at their lowest found, and apart, from runs that aren't among those timed here. Atoms count as bonded within 1.22 times the sum of their covalent radii plus 0.1 Å, and hollows of different stacking aren't told apart.", "search": "The learned potential PET-MAD began 32 scans, and refined the lowest, which it also tried at 24 other places. Another learned potential climbed from 32 copies of the lowest tops. DFT tried 3 of the lowest paths, and a lower one may exist. Moves between sites and conformers are taken to be faster than the step. One calculator jumped between all these structures, which is the likely cause of any warning on its trajectory's energy.", "known_errors": ["Against 15 barriers of small molecules on Ru, Rh, Ir and NiAl, derived from measurements (three are those of functionals that match molecular beams, one of them RPBE), the mean absolute error was 0.41 eV (46% of the mean size) in rev-vdW-DF2, 0.50 (55%) in r²SCAN+rVV10, 0.35 (39%) in optB88-vdW and 0.16 (18%) in RPBE. On average rev-vdW-DF2 put the 7 from the gas 0.56 eV (77%) too low, the 5 splittings on the surface 0.29 eV (31%) too low and the 3 recombinations 0.28 eV (22%) too high. In rev-vdW-DF2, 29 differences between them of over 0.2 eV (0.87 on average) were 58% off, and 86% had the right sign. So rev-vdW-DF2 missed our pass mark (0.2 eV and 25%, with differences under 50% off and 85% right in sign). RPBE met it. Trends between faces are barely tested. No measured case had a halogen, a precursor or a large ligand, or was on Mo or a silicide.", "In all 26 whole reactions that were checked against tabulated enthalpies (of metal halides, carbonyls and RuO₄), all four methods put the way from the gaseous precursor to the film too far uphill, by a mean 1.6 to 1.9 eV a molecule (47% to 57% of the mean size). Their spread doesn't show this error, and how it's shared among the steps is unknown.", "A random 162 steps were searched again on PET-MAD alone, about three times as hard and from another seed. In rev-vdW-DF2 its top was over 0.1 eV lower (about 14% of a typical barrier) in 24, and that much higher in 11. Only 10 of the lower ones were converged saddles that lead to the products, and those were at most 0.5 eV lower.", "As a test of the program alone, VASP made r²SCAN+rVV10 single points on the same structures for 1099 steps of smaller fragments without spin. Its barriers differed from our DFT code's by a mean 0.004 eV (0.6% of their mean size), and by at most 0.03."], "outcome": "The top is a saddle that was converged on DFT's forces, with a negative curvature along its mode. DFT relaxations from its two sides gave the structures before and after it. Those could stop at 0.05 eV/Å, so either may be a shelf and no true minimum.", "top_above_the_reactants_eV": {"rev-vdW-DF2": 0.31, "r²SCAN+rVV10": 0.45, "optB88-vdW": 0.28, "RPBE": 0.62, "range": "0.34 eV, 82% of their mean size (0.17 eV without RPBE)"}, "reaction_energy_eV": {"rev-vdW-DF2": -0.3, "r²SCAN+rVV10": -0.08, "optB88-vdW": -0.36, "RPBE": 0.09, "range": "0.45 eV, 217% of their mean size (0.28 eV without RPBE)", "signs": "differ, but only by RPBE's"}, "rates": {"about": "By transition-state theory, at kT/h over the highest in free energy of the top and the two sides, with no tunnelling, diffusion or count of equivalent paths. Where two fragments meet, a constant is per site, and is to be multiplied by both coverages. The adsorbate's atoms vibrate harmonically on a rigid slab, with imaginary modes and those under 50 cm⁻¹ raised to that, which understates the entropy of what is loosely bound.", "°C": [200, 300, 400], "forward": {"rev-vdW-DF2_zero_point_change_to_the_top_eV": -0.05, "rev-vdW-DF2_prefactor_over_the_top_at_300_°C_per_s": "5.4e+11", "log10_rate_constant_per_s": {"rev-vdW-DF2": [8.9, 9.4, 9.8], "r²SCAN+rVV10": [7.5, 8.2, 8.8], "optB88-vdW": [9.3, 9.7, 10.1], "RPBE": [5.7, 6.7, 7.5], "range": [3.6, 3.0, 2.6], "range_without_RPBE": [1.8, 1.5, 1.3]}}, "backward": {"rev-vdW-DF2_zero_point_change_to_the_top_eV": -0.02, "rev-vdW-DF2_prefactor_over_the_top_at_300_°C_per_s": "2.0e+12", "log10_rate_constant_per_s": {"rev-vdW-DF2": [6.0, 7.1, 7.9], "r²SCAN+rVV10": [6.8, 7.8, 8.5], "optB88-vdW": [5.6, 6.8, 7.7], "RPBE": [6.8, 7.8, 8.5], "range": [1.2, 1.0, 0.8], "range_without_RPBE": [1.2, 1.0, 0.8]}}}, "in_rev-vdW-DF2": {"apart": {"AlCpCl*": "Al to 1 Cu; Cl to 1 Al", "AlCl*": "Al to 3 Al and 2 Cu; Cl to 1 Al", "(Cp)*": "C to 1 Al"}, "along_the_path": {"before": {"eV_against_the_top_on_the_structures_mesh": -0.23, "parting_Al1–C8_Å": 2.08, "bonded": "Al to 3 Al and 2 Cu; Cl to 1 Al"}, "top": {"eV_against_the_top_on_the_structures_mesh": 0.0, "parting_Al1–C8_Å": 2.58, "bonded": "Al to 3 Al and 2 Cu; C to 1 Al; Cl to 1 Al"}, "after": {"eV_against_the_top_on_the_structures_mesh": -0.08, "parting_Al1–C8_Å": 3.43, "bonded": "Al to 3 Al and 2 Cu; C to 1 Al; Cl to 1 Al"}}, "at_the_top": {"bonds_to_the_slab_Å": {"Al1–Al(s)": [2.64, 2.69, 2.86], "Al1–Cu(s)": [2.69, 2.78], "C2–Al(s)": [2.24], "Cl12–Al(s)": [2.37]}, "own_bonds_Å": {"C2–C4": 1.45, "C4–C6": 1.39, "C6–C8": 1.44, "C2–C10": 1.44, "C8–C10": 1.41, "Al1–Cl12": 2.39}, "bader_charge_e": -0.82, "bader_charges_e": {"Al1": 0.69, "C2": -0.41, "C4": -0.07, "C6": -0.05, "C8": -0.22, "C10": -0.06, "Cl12": -0.89}, "work_function_eV": {"clean": 4.09, "with_it": 4.07}, "d_band_centre_of_the_bonded_atoms_when_clean_eV": -3.59, "largest_move_of_a_slab_atom_Å": 0.47, "wavenumbers_cm-1": "33i 55 75 92 114 133 162 166 181 187 220 294 573 588 679 706 738 798 814 841 863 971 987 1028 1048 1096 1228 1311 1345 1390 1437 3038 3069 3113 3128 3132", "structure_Å": "Al1 0.00 0.00 1.54; C2 -3.32 -2.34 2.37; H3 -3.89 -3.28 2.38; C4 -3.89 -1.05 2.70; H5 -4.94 -0.78 2.60; C6 -2.88 -0.23 3.20; H7 -3.00 0.81 3.50; C8 -1.66 -0.99 3.24; H9 -0.78 -0.72 3.83; C10 -1.94 -2.28 2.76; H11 -1.25 -3.12 2.76; Cl12 1.74 -1.38 2.43; Cu(s) 0.22 -0.12 -1.23; Al(s) 1.30 1.90 0.24; Cu(s) -0.90 -1.97 -0.05; Al(s) -2.08 0.21 -0.16; Al(s) 1.62 -1.88 0.12; Al(s) -3.42 -2.22 0.14"}}, "run_times": ["a search for a fragment's poses with the learned potential PET-MAD (127 atoms): 775 s on 16 vCPUs (Intel Xeon).", "a search for a step's saddles with the learned potential PET-MAD (127 atoms): 2,222 s on 16 vCPUs (AMD EPYC).", "rev-vdW-DF2 search for a saddle and its ends in our DFT code, with the learned potential PET-MAD choosing the steps, 2 runs (127 atoms): 762 to 963 s each on 16 vCPUs (AMD EPYC).", "rev-vdW-DF2 relaxation of a slab in our DFT code (115 atoms): 109 s on 16 vCPUs (Intel Xeon).", "rev-vdW-DF2 single point on a slab in our DFT code, with a search for lower electronic states, 3 runs (115 to 127 atoms): 36 to 521 s each on 16 vCPUs (AMD EPYC).", "r²SCAN+rVV10 single point on a slab in our DFT code, with a search for lower electronic states, 2 runs (115 to 127 atoms): 228 to 368 s each on 16 vCPUs (AMD EPYC).", "optB88-vdW single point on a slab in our DFT code, with a search for lower electronic states, 2 runs (115 to 127 atoms): 82 to 135 s each on 16 vCPUs (AMD EPYC, Intel Xeon).", "RPBE single point on a slab in our DFT code, with a search for lower electronic states, 2 runs (115 to 127 atoms): 81 to 85 s each on 16 vCPUs (AMD EPYC).", "searches for saddles and their ends with a learned potential, and not DFT (127 atoms): 31 s on one shared H100.", "rev-vdW-DF2 force constants of an adsorbate by finite differences in our DFT code, 2 runs (127 atoms): 872 to 1,218 s each on 16 vCPUs (AMD EPYC)."]}